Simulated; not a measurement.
{"formula": "LaRhIrSnP", "space_group": "P4/nmm", "property": "band gap", "method": {"name": "HSE06, without phonons or spin–orbit coupling, but for the values that name the coupling", "program": "our DFT code", "known_error": "In our tests HSE06 closed several narrow gaps, of up to 0.3 eV, and an optical one of 0.75 eV. A zero can also be false where the real crystal has a lower symmetry."}, "structure": {"origin_choice": 2, "cell": {"a": 4.138, "c": 11.008}, "sites": [["La", "2c", 0.25, 0.25, 0.2344], ["Rh", "2c", 0.25, 0.25, 0.6702], ["Ir", "2a", 0.75, 0.25, 0], ["Sn", "2b", 0.75, 0.25, 0.5], ["P", "2c", 0.25, 0.25, 0.8781]], "relaxed_in": "r²SCAN", "starting_structure": "a calculated one from the Open Quantum Materials Database"}, "values": {"band_gap_eV": 0.0, "band_gap_with_spin_orbit_eV": 0.0}, "ground_state": {"method": "r²SCAN", "program": "our DFT code", "energy_above_hull_meV_per_atom": 40, "band_gap_eV": 0.0, "band_gap_with_spin_orbit_eV": 0.0, "magnetic_order": "none"}, "repeats": [{"of": "relaxation and ground state", "report": ["VASP relaxed LaRhIrSnP again in r²SCAN, from our DFT code's structure but with its own starting spins, with VASP's own PAW files and energies of the elements. Our DFT code's values are in brackets.", "It has space group P4/nmm, with a = 4.135 Å (4.138 Å), c = 11.029 Å (11.008 Å), and no atom shifted by more than 0.015 Å within the cell.", "Formation energy: −0.970 eV per atom (−0.972).", "Volume: 18.86 Å³ per atom (18.85).", "Gap in HSE06: 0.00 eV (0.00).", "Gap in r²SCAN: 0.00 eV (0.00)."], "run_times": {"this_calculation": ["The learned potential PET-OMat, finite-difference Hessian to precondition DFT's relaxation (10 atoms): 12 s on 4 vCPUs (AMD EPYC).", "Our DFT code, HSE06 single point with band energies (10 atoms, 16 k-points, bands at 3 k-points): 10 s on 16 vCPUs (AMD EPYC)."]}}, {"of": "HSE06 with spin–orbit coupling", "report": ["HSE06 with spin–orbit coupling couldn't be repeated in VASP, which repeats only a gap that is there both with the coupling and without it."]}], "notes_on_the_results": {"notes": ["When HSE06 is made self-consistent with spin–orbit coupling, there is still no gap."]}, "run_times": {"this_property": ["Our DFT code, HSE06 single point with band energies (10 atoms, 147 k-points, bands at 10 k-points): 33 s on 16 vCPUs (AMD EPYC).", "Our DFT code, r²SCAN+SOC single point with band energies (10 atoms, 128 k-points, with a search for the band edges over many further k-points): 19 s on 16 vCPUs (AMD EPYC).", "Our DFT code, HSE06+SOC single point with band energies (10 atoms, 147 k-points, bands at 2 k-points): 4.8 min on 32 vCPUs (AMD EPYC).", "Together these used 2.8 vCPU-hours."]}}